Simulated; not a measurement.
{"formula": "C16H20CuN14", "space_group": "P-1", "property": "orbital make-up of the electronic states", "method": {"name": "r²SCAN+rVV10, with Löwdin's projections of the states", "program": "our DFT code", "known_error": "In our tests on 61 crystals, our DFT code and VASP agreed within 0.05 eV on a centre and 1 point on a share nine times in ten, but another choice of orbitals often changes a share by 10 to 60% of itself, and typically moves a centre by 0.1 eV, or by 0.3 for an early metal's d and 0.7 for a metal's p."}, "notes": ["Our DFT code projects the states on free atoms' orbitals, made orthogonal by Löwdin's method, and our own script averages over energy, so counts and shares are approximate.", "A shell's centre is the mean energy of the middle 80% of its filled states, over all its element's atoms, and its marks are the means around their 10% and 90% points. Its count includes its share of the bonds, so a formally empty shell has one too.", "Energies are from the valence-band top, and states are counted down to −12 eV. A shell may have gaps between its marks, so its centre is a mean and needn't be a level. Weight in a distant band can pull a mark far out, and the centre too.", "The shares of the highest filled and the lowest empty state are means over any states that are degenerate with them. Those within 0.3 eV can differ, since a flatter band nearby can outweigh that state.", "The rest of the states lies in shells that aren't named, such as most elements' outer s, or in no orbital, as between the atoms. Most metals' empty p shells aren't projected on, so their neighbours' counts and shares take in part of that weight.", "The remaining notes are on the crystal's structure and ground state.", "Without a U, the gap in r²SCAN+rVV10 of a compound with moments on an open d shell can be several times too narrow.", "r²SCAN+rVV10 can choose the wrong magnetic order, or give one to a crystal that really has none."], "caution": "Some of these results are doubtful; see the notes after them.", "structure": {"cell": {"a": 6.364, "b": 8.331, "c": 9.157, "alpha": 68.68, "beta": 80.16, "gamma": 83.18}, "sites": [["Cu", "1a", 0, 0, 0], ["C", "2i", 0.0378, 0.1808, 0.6776], ["C", "2i", 0.1437, 0.9266, 0.2879], ["C", "2i", 0.1545, 0.6976, 0.8315], ["C", "2i", 0.2514, 0.5915, 0.0847], ["C", "2i", 0.2987, 0.3693, 0.5633], ["C", "2i", 0.2982, 0.2868, 0.7446], ["C", "2i", 0.3724, 0.1224, 0.1308], ["C", "2i", 0.413, 0.0723, 0.305], ["N", "2i", 0.1082, 0.3016, 0.5416], ["N", "2i", 0.1391, 0.1558, 0.797], ["N", "2i", 0.1375, 0.7148, 0.7009], ["N", "2i", 0.1542, 0.7003, 0.9709], ["N", "2i", 0.2022, 0.0131, 0.1389], ["N", "2i", 0.2489, 0.9493, 0.3916], ["N", "2i", 0.3286, 0.5063, 0.1974], ["H", "2i", 0.0584, 0.3233, 0.4356], ["H", "2i", 0.2278, 0.8763, 0.5101], ["H", "2i", 0.2486, 0.3818, 0.8023], ["H", "2i", 0.2837, 0.5097, 0.5225], ["H", "2i", 0.319, 0.2586, 0.082], ["H", "2i", 0.3917, 0.1847, 0.3415], ["H", "2i", 0.4404, 0.3305, 0.495], ["H", "2i", 0.4544, 0.2297, 0.7769], ["H", "2i", 0.4272, 0.9889, 0.6768], ["H", "2i", 0.5154, 0.0995, 0.0545]], "relaxed_in": "r²SCAN+rVV10", "starting_structure": "a measured one from the Crystallography Open Database"}, "values": {"filled_shells": {"Cu 3d": {"electrons_per_atom": 9.3, "centre_eV": -2.25, "lower_mark_eV": -4.7, "upper_mark_eV": -0.5}, "C 2p": {"electrons_per_atom": 2.5, "centre_eV": -5.75, "lower_mark_eV": -10.4, "upper_mark_eV": -3.1}, "N 2p": {"electrons_per_atom": 3.8, "centre_eV": -4.48, "lower_mark_eV": -10.3, "upper_mark_eV": -0.6}, "H 1s": {"electrons_per_atom": 0.7, "centre_eV": -6.5, "lower_mark_eV": -11.1, "upper_mark_eV": -2.4}}, "shares_within_0.3_eV_of_the_valence_band_top_percent": {"N 2p": 59, "Cu 3d": 20, "H 1s": 7, "C 2p": 7, "the rest": 7}, "shares_within_0.3_eV_of_the_conduction_band_bottom_percent": {"Cu 3d": 56, "N 2p": 24, "C 2p": 6, "H 1s": 1, "the rest": 14}, "shares_of_the_highest_filled_state_percent": {"N 2p": 47, "Cu 3d": 30, "C 2p": 8, "H 1s": 2, "the rest": 13}, "shares_of_the_lowest_empty_state_percent": {"Cu 3d": 56, "N 2p": 24, "C 2p": 6, "H 1s": 1, "the rest": 14}, "other_spins_edge_below_the_valence_band_top_eV": 0.15, "other_spins_edge_above_the_conduction_band_bottom_eV": 0.73, "top_and_bottom_have_opposite_spins": true}, "ground_state": {"method": "r²SCAN+rVV10", "program": "our DFT code", "energy_above_hull_meV_per_atom": 221, "magnetic_order": "ferromagnetic", "kind_of_order_is_decided_in_this_method": false}, "notes_on_the_results": {"notes": ["What a shell has below the lowest energy that is counted, as in the 2s bands of N, O and F, is left out, so its count can be short. That limit may run through a band here, so the marks and centres of C 2p, N 2p and H 1s may depend on it.", "The remaining notes are on the crystal's structure and ground state.", "Its volume ends 6% smaller than in the measured structure from which it began. The calculation leaves out thermal and zero-point expansion.", "The magnetic order is undecided, since the lowest states are too close to rank with confidence.", "The gap depends on the order: in r²SCAN+rVV10 and on the same k-points, another state, with opposed spins and no net moment, has a gap that is 0.06 eV wider."]}, "run_times": {"this_property": ["Our DFT code, r²SCAN+rVV10 single point with density of states (51 atoms, 48 k-points, 441-point k-mesh for the density of states, spin-polarised): 3.4 min on 16 vCPUs (AMD EPYC)."]}}